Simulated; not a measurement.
{"formula": "RbNiNp2S4", "space_group": "Cmcm", "property": "relaxed structure and formation energy", "method": {"name": "r²SCAN", "program": "dft", "known_error": "On compounds of Pa to Cm in our tests, with or without rVV10, it missed over 50 measured formation enthalpies by 0.07 to 0.08 eV per atom and 147 volumes by 2.2% on average."}, "notes": ["A learned potential took the relaxation's first steps, and DFT finished it. No distortion of lower symmetry was looked for, except any that an order of spins or orbitals brings, so the crystal may be unstable against one.", "The values with spin–orbit coupling rest on a further run, with no atom moved and the spins started along c. All the others leave it out. With Pa to Cm we haven't tested the coupling's effect on the formation energy against measurement, and it can differ much between functionals and between programs.", "The hull is built from a list of measured and predicted phases of these elements, in the same method. Most of those were relaxed by a learned potential and then loosely by DFT, which in a few left the potential's cell as it was.", "In our tests the cohesive energies of 22 transition metals missed by 0.4 eV per atom on average, and a compound carries its elements' errors in proportion.", "In our tests the cohesive energies of Th to Cm missed by up to 1 eV per atom.", "The states at the Fermi level are averaged over about 0.1 eV.", "A label such as S1 counts that element's sites, in the structure's order.", "The formation energy is relative to bcc Rb, ferromagnetic fcc Ni, α-Np and orthorhombic S₈.", "Our list of phases has no other structure of this formula, so none was compared.", "A partly filled 5f shell has several states in r²SCAN, and a calculation can end in one that is up to 0.1 eV per atom above the lowest, with another gap and another ranking of the magnetic orders. In our tests, r²SCAN's volumes for metals with moments on uranium, plutonium or americium ran from 6% too small to 15% too large.", "The moments on neptunium are the spins alone, without the orbital moment, which opposes the spin and is usually as large or larger. The real moments on neptunium, and their order, may be quite different, and in many such metals they vanish.", "Neptunium has no stable isotope, so this crystal is radioactive.", "DFT can miss strong correlation in the 5f bands of neptunium, so the real states at the Fermi level may be quite different.", "Without a U, r²SCAN can turn an insulating sulfide or selenide with moments into a metal, as r²SCAN did GaV₄S₈ in our tests, though most such metals had no gap in HSE06 either.", "r²SCAN can give a metal moments that are too large, or that the real one lacks, and can choose the wrong order."], "values": {"formation_energy_eV_per_atom": -1.724, "energy_above_hull_meV_per_atom": 5, "cohesive_energy_eV_per_atom": 4.97, "band_gap_eV": 0.0, "states_at_fermi_level_per_eV_per_atom": 0.4, "unenhanced_sommerfeld_coefficient_mJ_per_K2_per_mol_of_atoms": 0.93, "density_g_per_cm3": 6.47, "volume_Å3_per_atom": 23.96, "magnetic_order": "ferrimagnetic", "kind_of_order_is_decided_in_this_method": true, "net_moment_μB_per_formula_unit": 7.0, "formation_energy_with_spin_orbit_eV_per_atom": -1.683, "band_gap_with_spin_orbit_eV": 0.0, "states_at_fermi_level_with_spin_orbit_per_eV_per_atom": 0.4, "dimensions_of_bonding": 3, "is_polar": false, "nearest_neighbours_Å": {"Ni–S": 2.28, "Np–S": 2.7, "Rb–S": 3.29}, "neighbours": {"Rb": "8 S (2 at 3.29, 4 at 3.35 and 2 at 3.70 Å) [1 more S at 4.38 Å]", "Ni": "4 S (2 at 2.28 and 2 at 2.30 Å) [NiS₄ tetrahedron, angles 106 to 122°]", "Np": "6 S at 2.70 to 2.88 Å [NpS₆ octahedron, angles 84 to 96°]", "S1": "4 Np at 2.88 Å and 2 Rb at 3.70 Å", "S2": "2 Ni at 2.30 Å (122° apart), 2 Np at 2.70 Å and 2 Rb at 3.29 Å", "S3": "1 Ni at 2.28 Å, 3 Np (2 at 2.76 and 1 at 2.78 Å) and 2 Rb at 3.35 Å"}, "shortest_distances_of_other_pairs_Å": {"Ni–Np": 3.32, "Rb–Ni": 3.73}, "lowest_mixture_of_other_formulas": [{"formula": "RbNpS2", "space_group": "R-3m", "share_of_atoms": 0.5, "formation_energy_eV_per_atom": -1.961, "structure_is_from": "Alexandria"}, {"formula": "Np2S3", "space_group": "Pnma", "share_of_atoms": 0.312, "formation_energy_eV_per_atom": -2.181, "structure_is_from": "the Materials Project"}, {"formula": "Ni3S2", "space_group": "R32", "share_of_atoms": 0.156, "formation_energy_eV_per_atom": -0.432, "structure_is_from": "the Materials Project"}, {"formula": "Ni", "share_of_atoms": 0.031}], "energy_above_that_mixture_meV_per_atom": 5}, "structure": {"cell": {"a": 4.013, "b": 13.985, "c": 13.664}, "sites": [["Rb", "4c", 0, 0.1009, 0.25], ["Ni", "4c", 0, 0.8344, 0.25], ["Np", "8f", 0, 0.3645, 0.0591], ["S", "4a", 0, 0, 0], ["S", "4c", 0, 0.4142, 0.25], ["S", "8f", 0, 0.2602, 0.614]], "relaxed_in": "r²SCAN", "before_relaxation": {"source": "a calculated one from the Alexandria database", "left_out_as_compressed": true, "compared_with": "the relaxed cell, which is over 3% larger"}}, "notes_on_the_results": {"notes": ["Through its 4 S, Ni shares edges with 4 Np, and corners with 2 Ni (Ni–S–Ni 122°) and 2 Np. Through its 6 S, Np shares edges with 2 Ni and 5 Np, and corners with 1 Ni and 3 Np (Np–S–Np 150 to 180°). That count leaves out Rb."]}, "run_times": {"relaxation_and_ground_state": ["The learned potential PET-OMat, first guess at the structure, which DFT may not use (16 atoms): 8 s on 4 vCPUs (AMD EPYC).", "r²SCAN single point (16 atoms, 24 k-points, spin-polarised): 3.1 min on 4 vCPUs (Intel Xeon).", "r²SCAN single point, 23 runs (spin-polarised): from 32 s (16 atoms, 96 k-points, light settings) to 33 min (32 atoms, 120 k-points) on 16 vCPUs, summing to 2.0 h.", "r²SCAN relaxation, 2 runs (16 atoms, spin-polarised): 11 min (144 k-points, 9 steps) and 12 min (240 k-points, 7 steps) on 16 vCPUs (Intel Xeon).", "r²SCAN relaxation (32 atoms, 120 k-points, spin-polarised, 7 steps): 50 min on 32 vCPUs (Intel Xeon).", "r²SCAN single point, with its SCF unconverged (32 atoms, 48 k-points, spin-polarised, light settings): 10 min on 16 vCPUs (Intel Xeon).", "r²SCAN relaxation, with its SCF unconverged (32 atoms, 120 k-points, spin-polarised): 9.0 min on 16 vCPUs (Intel Xeon).", "r²SCAN single point with band energies, 2 runs (16 atoms, 240 k-points, spin-polarised): 4.0 min (bands at 124 k-points) and 4.8 min (bands at 8 k-points) on 16 vCPUs (Intel Xeon).", "r²SCAN single point with density of states (16 atoms, 96 k-points, 768-point k-mesh for the density of states, spin-polarised): 91 s on 16 vCPUs (Intel Xeon).", "r²SCAN+SOC single point with density of states (16 atoms, 96 k-points, 768-point k-mesh for the density of states): 56 min on 16 vCPUs (Intel Xeon).", "Together these used 88 vCPU-hours."]}}